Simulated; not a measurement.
{"material": "amorphous Si₃₇Hf₃₄Al₂₉ oxide", "family": "amorphous high-κ oxides", "design": {"base": "Hf", "second": "Al", "second_percent": 29, "third": "Si", "third_percent": 37, "fourth": null, "fourth_percent": 0, "nitrogen": 0}, "nominal_atomic_percent": {"Al": 10.16, "Hf": 11.91, "O": 64.97, "Si": 12.96}, "method": "One cell of this glass, which learned potentials quenched from the melt and DFT then relaxed. One cell's values scatter about the glass's. Springs kept the hot anions from pairing. So fast a quench leaves more disorder than a real glass has, and the composition may really crystallise or unmix. VASP then calculated the cells in r²SCAN+rVV10 at one k-point, without spin. A cell counts as relaxed if no force is over 0.15 eV/Å. A learned potential proposes how the ions follow a strain or a field, and directions in which it slides are pinned. That can leave one cell's modulus a fifth too high. The moduli are Voigt's averages, an upper bound. Neighbours are counted within 1.32 times the cation's usual distance to its three nearest anions, and their means are over the cations. The mean bond length averages each kind of bond's median. The formation energy is from the elements' crystals and molecules, whose runs had their own cutoff and k-meshes, with no correction. The electrons' responses are plain r²SCAN's. The spectrum is of independent electrons on a finer mesh, with the empty bands raised by HSE06's shift. Tauc's line is fitted where α is 30,000 to 200,000 per cm, and no gap is given where it ends well below the cells' lowest transitions. The index is at 633 nm, from ε∞ in a finite field, with that spectrum's dispersion.", "check_against_measurements": {"summary": "Against measurements on dense films and bulk glasses of oxides and oxynitrides, this method's mean error, and its root-mean-square error in a change, were: density 1% low and 5% (45 cases); Young's modulus 18% low and 21% (29 cases); index 1% high and 3% (34 cases); dielectric constant κ 3% low and 37% (76 cases); Tauc gap 13% low and 23% (31 cases, and 1 with no value). Over amorphous materials of all sorts, they were 1% high and 2% for 50 bond lengths, and 1% high and 13% for 53 coordination numbers. No formation energy or thermal conductivity was compared.", "properties": {"density": {"bar": "met", "least_change_taken_as_resolved": "12%"}, "Young's modulus": {"bar": "missed, with an error in a change of 21% (23% among films), against a bar of 11% and 64% for predicting no change", "least_change_taken_as_resolved": "26%"}, "refractive index": {"bar": "missed, with an error in a change of 4.1% among films, against a bar of 3.5% and 19% for predicting no change", "least_change_taken_as_resolved": "7%"}, "dielectric constant κ": {"bar": "missed, with an error in a change of 37% (45% among films), against a bar of 15% and 90% for predicting no change", "least_change_taken_as_resolved": "57%"}, "Tauc gap": {"bar": "missed, with an error in a change of 23%, against a bar of 9% and 39% for predicting no change", "least_change_taken_as_resolved": "26%"}, "mean bond length": {"bar": "missed, with an error in a change of 2.7% among films, against a bar of 2% and 22% for predicting no change", "least_change_taken_as_resolved": "4%"}, "mean coordination number": {"bar": "missed, with an error in a change of 13% (15% among films), against a bar of 10% and 69% for predicting no change", "least_change_taken_as_resolved": "17%"}}}, "atoms_in_the_cell": {"Al": 10, "Hf": 12, "O": 65, "Si": 13}, "density_g_per_cm3": 4.885, "youngs_modulus_gpa": 110.232, "mean_coordination": 4.714, "mean_bond_length_angstrom": 1.865, "formation_energy_ev_per_atom": -3.264, "bulk_modulus_gpa": 87.215, "shear_modulus_gpa": 42.747, "failures": [], "structure_from_the_learned_potential": {"cubic_cell_side_angstrom": 10.962, "positions_angstrom": {"Al": [[8.139, 9.623, 0.715], [4.848, 1.112, 2.454], [7.426, 2.0, 6.709], [9.239, 0.591, 9.167], [5.357, 8.582, 10.13], [4.01, 9.896, 8.055], [1.408, 8.89, 4.565], [7.983, 7.6, 4.672], [1.629, 5.135, 0.159], [0.146, 2.516, 10.388]], "Hf": [[2.38, 7.925, 1.031], [4.627, 3.948, 9.631], [7.559, 10.945, 3.468], [2.195, 0.342, 1.325], [1.688, 4.346, 7.986], [2.318, 2.521, 4.4], [10.025, 4.526, 2.225], [10.074, 7.072, 10.245], [7.668, 2.016, 0.687], [5.519, 6.109, 4.726], [10.146, 8.169, 2.651], [5.895, 7.295, 1.781]], "O": [[5.032, 5.709, 8.671], [4.573, 7.951, 3.387], [7.83, 3.309, 5.68], [9.637, 7.384, 4.321], [5.002, 4.419, 5.508], [3.129, 1.298, 2.885], [1.096, 6.824, 10.701], [8.657, 4.639, 3.596], [0.444, 0.531, 2.18], [4.226, 1.978, 9.5], [6.691, 3.787, 10.25], [6.524, 1.118, 10.408], [7.519, 6.011, 5.558], [9.567, 8.519, 0.568], [4.295, 3.943, 0.717], [10.209, 6.342, 1.651], [5.27, 10.557, 3.324], [8.296, 10.136, 9.868], [6.484, 1.733, 2.464], [4.959, 5.58, 2.707], [8.445, 3.908, 1.052], [6.943, 6.989, 3.414], [5.079, 7.184, 6.303], [0.432, 4.063, 3.663], [1.17, 6.165, 5.207], [8.363, 9.222, 2.679], [0.849, 1.225, 4.652], [2.615, 4.657, 9.789], [2.6, 5.794, 1.488], [0.453, 3.858, 0.622], [9.275, 0.864, 3.838], [1.723, 9.687, 10.86], [6.464, 8.947, 0.699], [8.205, 0.269, 1.431], [1.436, 3.736, 5.97], [3.182, 9.627, 2.004], [9.481, 1.796, 10.532], [10.908, 9.774, 4.056], [6.749, 8.077, 9.203], [6.883, 6.09, 0.613], [9.946, 4.825, 5.843], [1.299, 8.416, 6.258], [2.864, 6.344, 7.226], [1.273, 8.056, 2.795], [4.154, 8.188, 8.601], [4.842, 10.281, 9.638], [7.785, 9.657, 7.356], [7.14, 9.153, 4.983], [10.813, 10.776, 9.032], [1.447, 1.188, 10.533], [5.179, 10.122, 6.798], [2.448, 10.562, 8.416], [5.859, 2.545, 7.292], [2.94, 9.701, 4.569], [8.934, 5.498, 10.06], [0.545, 6.092, 7.819], [3.609, 3.678, 7.671], [4.293, 0.748, 0.797], [9.382, 8.045, 8.718], [3.11, 3.859, 3.173], [3.806, 2.103, 5.568], [7.058, 0.585, 5.554], [8.477, 1.386, 7.891], [4.274, 7.695, 0.372], [0.444, 3.189, 8.842]], "Si": [[3.781, 4.717, 2.024], [0.42, 4.729, 5.145], [4.035, 9.466, 3.446], [6.687, 10.101, 6.26], [1.34, 10.733, 9.549], [4.971, 0.824, 10.273], [1.392, 6.891, 6.678], [8.459, 4.658, 5.202], [4.627, 3.158, 6.491], [10.814, 0.417, 3.713], [8.024, 8.918, 8.76], [4.377, 6.813, 7.717], [7.681, 4.9, 10.878]]}}, "structure_relaxed_by_dft": {"cubic_cell_side_angstrom": 10.906, "positions_angstrom": {"Al": [[8.164, 9.504, 0.664], [4.819, 1.114, 2.444], [7.371, 2.001, 6.679], [9.191, 0.579, 9.096], [5.319, 8.538, 10.063], [3.969, 9.852, 7.982], [1.363, 8.856, 4.55], [7.968, 7.588, 4.655], [1.612, 5.106, 0.221], [0.148, 2.495, 10.348]], "Hf": [[2.384, 7.862, 1.053], [4.626, 3.912, 9.586], [7.515, 10.871, 3.385], [2.187, 0.356, 1.314], [1.695, 4.367, 8.002], [2.295, 2.498, 4.415], [10.007, 4.409, 2.265], [10.13, 7.004, 9.85], [7.629, 2.001, 0.659], [5.493, 6.086, 4.683], [10.116, 8.057, 2.58], [5.909, 7.268, 1.75]], "O": [[4.99, 5.68, 8.63], [4.544, 7.881, 3.357], [7.739, 3.328, 5.673], [9.626, 7.392, 4.322], [4.975, 4.403, 5.496], [3.109, 1.291, 2.892], [1.109, 6.792, 10.693], [8.639, 4.634, 3.628], [0.435, 0.66, 2.158], [4.154, 1.964, 9.45], [6.688, 3.78, 10.181], [6.491, 1.127, 10.305], [7.483, 6.031, 5.571], [9.547, 8.318, 0.433], [4.313, 3.857, 0.739], [10.274, 6.201, 1.78], [5.24, 10.49, 3.296], [8.256, 10.063, 9.778], [6.461, 1.715, 2.428], [5.004, 5.527, 2.68], [8.436, 3.88, 1.042], [6.934, 6.969, 3.401], [4.964, 7.148, 6.247], [0.464, 3.978, 3.728], [1.109, 6.129, 5.307], [8.349, 9.132, 2.58], [0.816, 1.216, 4.683], [2.614, 4.634, 9.794], [2.634, 5.75, 1.512], [0.487, 3.786, 0.666], [9.199, 0.886, 3.803], [1.726, 9.634, 10.807], [6.45, 8.907, 0.65], [8.173, 0.235, 1.373], [1.442, 3.705, 6.023], [3.147, 9.583, 2.008], [9.439, 1.765, 10.468], [10.854, 9.742, 3.944], [6.684, 8.019, 9.101], [6.923, 6.075, 0.595], [9.886, 4.786, 5.907], [1.208, 8.433, 6.264], [2.759, 6.324, 7.277], [1.294, 7.981, 2.824], [4.101, 8.157, 8.555], [4.814, 10.23, 9.557], [7.659, 9.682, 7.282], [7.112, 9.153, 4.897], [10.747, 10.684, 8.98], [1.44, 1.181, 10.461], [5.085, 10.078, 6.685], [2.419, 10.516, 8.343], [5.826, 2.559, 7.329], [2.921, 9.624, 4.582], [8.959, 5.457, 9.957], [0.459, 6.218, 7.982], [3.575, 3.679, 7.656], [4.272, 0.729, 0.792], [9.283, 8.03, 8.454], [3.128, 3.841, 3.211], [3.793, 2.075, 5.577], [6.966, 0.644, 5.48], [8.464, 1.398, 7.821], [4.272, 7.646, 0.37], [0.42, 3.216, 8.819]], "Si": [[3.803, 4.664, 2.035], [0.409, 4.672, 5.195], [4.002, 9.401, 3.442], [6.593, 10.101, 6.158], [1.332, 10.667, 9.496], [4.938, 0.819, 10.203], [1.295, 6.929, 6.74], [8.406, 4.666, 5.228], [4.602, 3.15, 6.483], [10.745, 0.448, 3.684], [7.932, 8.888, 8.644], [4.313, 6.778, 7.684], [7.707, 4.878, 10.803]]}}, "run_times": ["melt and quench on the learned potential PET-MAD-S 1.6 (with VASP's single points, to correct its pressure), 6 runs (100 atoms): 3,083 to 7,931 s each on 4 vCPUs (AMD EPYC, Intel Xeon).", "r²SCAN+rVV10 relaxation in VASP, 6 runs (100 atoms): 306 to 965 s each on 16 vCPUs (AMD EPYC, Intel Xeon).", "r²SCAN response to a field in VASP, 4 runs (100 atoms): 1,214 to 2,269 s each on 16 vCPUs (AMD EPYC).", "r²SCAN+rVV10 force constants in VASP, 4 runs (100 atoms): 539 to 1,454 s each on 16 vCPUs (AMD EPYC).", "r²SCAN+rVV10 elastic constants in VASP, 5 runs (100 atoms): 689 to 1,258 s each on 16 vCPUs (AMD EPYC, Intel Xeon).", "HSE06 levels in VASP, 4 runs (100 atoms): 107 to 260 s each on 16 vCPUs (AMD EPYC, Intel Xeon).", "r²SCAN optical spectrum in VASP, 4 runs (100 atoms): 483 to 681 s each on 16 vCPUs (AMD EPYC).", "r²SCAN+rVV10 elastic constants in VASP, with no result: 2,049 s on 16 vCPUs (AMD EPYC)."]}